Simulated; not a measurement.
{"formula": "Rb3Cu2PdCl9", "space_group": "P-3m1", "property": "relaxed structure and formation energy", "method": {"name": "r²SCAN", "program": "dft", "known_error": "On oxides and halides in our tests, it missed measured formation enthalpies by 0.07 eV per atom and volumes by 1% on average. Its competing phases and elements may have used any of our builds. Put on one zero, their energies agreed within 0.13 meV per atom in nine of ten, but about one magnetic run in fifty ended in another state."}, "notes": ["A learned potential took the relaxation's first steps, and DFT finished it. No distortion of lower symmetry was looked for, except any that an order of spins or orbitals brings, so the crystal may be unstable against one.", "The hull is built from a list of measured and predicted phases of these elements, in the same method. Most of those were relaxed by a learned potential and then loosely by DFT, which in a few left the potential's cell as it was.", "In our tests the cohesive energies of 22 transition metals missed by 0.4 eV per atom on average, and a compound carries its elements' errors in proportion.", "The states at the Fermi level are averaged over about 0.1 eV.", "A label such as Rb1 counts that element's sites, in the structure's order.", "The formation energy is relative to bcc Rb, fcc Cu, fcc Pd (ferromagnetic in r²SCAN, unlike the real metal; the moments lower that metal by about 10 meV per Pd atom) and Cl₂ molecules.", "Our list of phases has no other structure of this formula, so none was compared.", "r²SCAN binds monovalent Cu in halides too weakly against divalent Cu and the metal, by 0.3 to 0.5 eV for each Cu atom in our tests against measurement. So it makes the real CuCl, CuBr and CuI unstable, and halides with less Cu too stable.", "Without a U, r²SCAN can turn an insulating oxide or halide with moments into a metal.", "r²SCAN can give a metal moments that are too large, or that the real one lacks, and can choose the wrong order."], "values": {"formation_energy_eV_per_atom": -1.364, "energy_above_hull_meV_per_atom": 7, "cohesive_energy_eV_per_atom": 3.08, "band_gap_eV": 0.0, "states_at_fermi_level_per_eV_per_atom": 0.16, "unenhanced_sommerfeld_coefficient_mJ_per_K2_per_mol_of_atoms": 0.38, "density_g_per_cm3": 3.84, "volume_Å3_per_atom": 23.32, "magnetic_order": "ferrimagnetic", "kind_of_order_is_decided_in_this_method": true, "net_moment_μB_per_formula_unit": 0.02, "dimensions_of_bonding": 3, "is_polar": false, "nearest_neighbours_Å": {"Cu–Cl": 2.42, "Pd–Cl": 2.45, "Rb–Cl": 3.42}, "neighbours": {"Rb1": "12 Cl (6 at 3.45 and 6 at 3.46 Å) [RbCl₁₂ cuboctahedron]", "Rb2": "12 Cl (3 at 3.42, 6 at 3.46 and 3 at 3.48 Å) [RbCl₁₂ cuboctahedron]", "Cu": "6 Cl (3 at 2.42 and 3 at 2.46 Å) [CuCl₆ octahedron]", "Pd": "6 Cl at 2.45 Å [PdCl₆ octahedron]", "Cl1": "2 Cu at 2.42 Å (180° apart) and 4 Rb (2 at 3.42 and 2 at 3.46 Å)", "Cl2": "1 Pd at 2.45 Å, 1 Cu at 2.46 Å (Pd–Cl–Cu 179°) and 4 Rb (1 at 3.45, 2 at 3.46 and 1 at 3.48 Å)"}, "lowest_mixture_of_other_formulas": [{"formula": "Rb2PdCl4", "space_group": "P4/mmm", "share_of_atoms": 0.467, "formation_energy_eV_per_atom": -1.631, "structure_is_from": "the Materials Project"}, {"formula": "CuCl2", "space_group": "C2/m", "share_of_atoms": 0.267, "formation_energy_eV_per_atom": -0.755, "structure_is_from": "the Materials Project"}, {"formula": "Rb3Cu2Cl7", "space_group": "Ccce", "share_of_atoms": 0.267, "formation_energy_eV_per_atom": -1.532, "structure_is_from": "the Materials Project"}], "energy_above_that_mixture_meV_per_atom": 7}, "structure": {"cell": {"a": 6.915, "c": 8.449}, "sites": [["Rb", "1a", 0, 0, 0], ["Rb", "2d", "1/3", "2/3", 0.3289], ["Cu", "2d", "1/3", "2/3", 0.8391], ["Pd", "1b", 0, 0, 0.5], ["Cl", "3e", 0.5, 0, 0], ["Cl", "6i", 0.1674, 0.8326, 0.667]], "relaxed_in": "r²SCAN", "before_relaxation": {"source": "a calculated one from the Alexandria database", "space_group": "P-3m1", "cell": {"a": 6.995, "c": 8.531}, "sites": [["Rb", "1a", 0, 0, 0], ["Rb", "2d", "1/3", "2/3", 0.3288], ["Cu", "2d", "1/3", "2/3", 0.8394], ["Pd", "1b", 0, 0, 0.5], ["Cl", "3e", 0.5, 0, 0], ["Cl", "6i", 0.167, 0.833, 0.6665]]}}, "notes_on_the_results": {"notes": ["Through its 6 Cl, Cu shares corners with 3 Cu (Cu–Cl–Cu 180°) and 3 Pd. Through its 6 Cl, Pd shares corners with 6 Cu. That count leaves out Rb."]}, "run_times": {"relaxation_and_ground_state": ["The learned potential PET-MAD, first guess at the structure, which DFT may not use (15 atoms): 11 s on 4 vCPUs (AMD EPYC).", "r²SCAN single point, 6 runs (15 atoms): from 10 s (100 k-points, light settings) to 28 s (100 k-points, spin-polarised, light settings) on 4 vCPUs, summing to 1.7 min.", "r²SCAN single point, 9 runs (spin-polarised): from 8 s (15 atoms, 288 k-points) to 47 s (30 atoms, 72 k-points, light settings) on 16 vCPUs, summing to 3.5 min.", "r²SCAN relaxation (15 atoms, 144 k-points, spin-polarised, 4 steps): 10 s on 16 vCPUs (AMD EPYC).", "r²SCAN single point with band energies, 3 runs (15 atoms, 288 k-points, spin-polarised): from 19 s (bands at 11 k-points) to 52 s (bands at 104 k-points) on 16 vCPUs (Intel Xeon), summing to 98 s.", "Together these used 93 vCPU-minutes."]}}